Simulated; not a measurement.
{"series": "Guests in place of Ni at the coincidence interface of Si-terminated NiSi2(111) with Ta-terminated WC-type TaN(0001)", "what_changes": "the guest", "about": "These values are gathered from the members' own records, and the series may have further members that aren't given here. A pair of members is compared in the methods that have both. The methods disagree on it if two put it in opposite orders, each by more than any stated margin, and it's otherwise too close to tell if one is within that margin. Signs are counted likewise. A percentage is null where the mean size is within the margin. Agreement between methods doesn't show that they're right.", "quantities": [{"quantity": "segregation energy, in eV: the guest's lowest form at the interface less its lowest in the bulk, so negative where it's bound", "methods_and_checks": ["r²SCAN relaxations, from a learned potential's search, with the other methods as single points on those structures, scaled to their own lattices. They're at 0 K, with one guest in a small periodic cell. A guest is kept to its named sort of site, in the bulk too, though it may prefer another. In our tests on 6 cases at interfaces, twice the area moved the lowest segregation energy by 0.04 eV on average (8% of the mean size, and at most 0.11 eV), and the change in the work of separation by 0.07 eV on average (8% of the mean size, and at most 0.18 eV). Harder searches on other potentials found a form over 0.05 eV lower, in the bulk or at the interface, in none of 20 random cases, and on the faces in 4 of 20. None of those tests had a compound wire or SiO2. Too few measurements could be compared to pass or fail our segregation energies at interfaces. Against the only one, a loosely measured enthalpy at Al's interface with Al₂O₃, r²SCAN bound the guest too weakly, by 57% of the measured size."], "members": [{"member": "Al in place of Ni", "r²SCAN": -1.24, "PBEsol": -1.3, "RPBE": -1.14}, {"member": "Si in place of Ni", "r²SCAN": -1.01, "PBEsol": -1.08, "RPBE": -0.96}, {"member": "P in place of Ni", "r²SCAN": -1.58, "PBEsol": -1.46, "RPBE": -1.43}, {"member": "S in place of Ni", "r²SCAN": -2.43, "PBEsol": -2.35, "RPBE": -2.23}, {"member": "Cl in place of Ni", "r²SCAN": -2.6, "PBEsol": -2.47, "RPBE": -2.42}], "agreement": {"margin": 0.05, "all methods": {"on_each_member's_sign": {"agree": 5, "disagree": 0}, "on_each_pair's_order": {"agree": 10, "disagree": 0}}, "PBEsol against r²SCAN": {"on_each_member's_sign": {"agree": 5, "disagree": 0}, "on_each_pair's_order": {"agree": 10, "disagree": 0}, "mean_difference": 0.04, "mean_absolute_difference_as_percent_of_the_mean_size": 5.2, "mean_absolute_difference_in_changes_between_members_as_percent_of_their_mean_size": 13.3}, "RPBE against r²SCAN": {"on_each_member's_sign": {"agree": 5, "disagree": 0}, "on_each_pair's_order": {"agree": 10, "disagree": 0}, "mean_difference": 0.136, "mean_absolute_difference_as_percent_of_the_mean_size": 7.7, "mean_absolute_difference_in_changes_between_members_as_percent_of_their_mean_size": 8.7}}}, {"quantity": "change in the ideal work of separation, in eV for each guest, when the interface is parted into two free faces, with the guest on the face of the wire", "methods_and_checks": ["r²SCAN relaxations, from a learned potential's search, with the other methods as single points on those structures, scaled to their own lattices. They're at 0 K, with one guest in a small periodic cell. A guest is kept to its named sort of site, in the bulk too, though it may prefer another. In our tests on 6 cases at interfaces, twice the area moved the lowest segregation energy by 0.04 eV on average (8% of the mean size, and at most 0.11 eV), and the change in the work of separation by 0.07 eV on average (8% of the mean size, and at most 0.18 eV). Harder searches on other potentials found a form over 0.05 eV lower, in the bulk or at the interface, in none of 20 random cases, and on the faces in 4 of 20. None of those tests had a compound wire or SiO2. This sort missed its lab check, of the sign of a guest's effect on adhesion. With the guest in the lowest form that counted on either face, r²SCAN (in some cases r²SCAN+rVV10) had the right sign in 12 of 13 cases where it lowers a measured adhesion, and in 6 of 11 where it raises one (3 of 11 before we found values on oxides' faces unsound, and stopped counting them). With the guest kept on the wire's face those were 9 of 13 and 9 of 11. Most of the measurements are loose, and a bare face can be far more reactive than a real one."], "members": [{"member": "Al in place of Ni", "note": "In r²SCAN, on the faces, the cell without the guest is magnetic, which may be an artefact. The clean NiSi2 parts more easily within itself, so this isn't where the joint would break, and its own atoms may also gain by staying on the other face.", "r²SCAN": 0.37, "PBEsol": 0.52, "RPBE": 0.61}, {"member": "Si in place of Ni", "note": "In r²SCAN, on the faces, the cell without the guest is magnetic, which may be an artefact. The clean NiSi2 parts more easily within itself, so this isn't where the joint would break, and its own atoms may also gain by staying on the other face.", "r²SCAN": 0.03, "PBEsol": 0.31, "RPBE": 0.25}, {"member": "S in place of Ni", "note": "In r²SCAN, on the faces, the cell without the guest is magnetic, which may be an artefact. The clean NiSi2 parts more easily within itself, so this isn't where the joint would break, and its own atoms may also gain by staying on the other face.", "r²SCAN": -1.29, "PBEsol": -0.95, "RPBE": -1.05}, {"member": "Cl in place of Ni", "note": "In r²SCAN, on the faces, the cell without the guest is magnetic, which may be an artefact. The clean NiSi2 parts more easily within itself, so this isn't where the joint would break, and its own atoms may also gain by staying on the other face.", "r²SCAN": -2.95, "PBEsol": -2.33, "RPBE": -2.58}], "agreement": {"margin": 0.05, "all methods": {"on_each_member's_sign": {"agree": 3, "disagree": 0, "too_close_to_tell": 1}, "on_each_pair's_order": {"agree": 6, "disagree": 0}}, "PBEsol against r²SCAN": {"on_each_member's_sign": {"agree": 3, "disagree": 0, "too_close_to_tell": 1}, "on_each_pair's_order": {"agree": 6, "disagree": 0}, "mean_difference": 0.348, "mean_absolute_difference_as_percent_of_the_mean_size": 30.0, "mean_absolute_difference_in_changes_between_members_as_percent_of_their_mean_size": 13.0}, "RPBE against r²SCAN": {"on_each_member's_sign": {"agree": 3, "disagree": 0, "too_close_to_tell": 1}, "on_each_pair's_order": {"agree": 6, "disagree": 0}, "mean_difference": 0.268, "mean_absolute_difference_as_percent_of_the_mean_size": 23.1, "mean_absolute_difference_in_changes_between_members_as_percent_of_their_mean_size": 4.0}}}, {"quantity": "change in the ideal work of separation, in eV for each guest, when the interface is parted into two free faces, with the guest on the face of the other material", "methods_and_checks": ["r²SCAN relaxations, from a learned potential's search, with the other methods as single points on those structures, scaled to their own lattices. They're at 0 K, with one guest in a small periodic cell. A guest is kept to its named sort of site, in the bulk too, though it may prefer another. In our tests on 6 cases at interfaces, twice the area moved the lowest segregation energy by 0.04 eV on average (8% of the mean size, and at most 0.11 eV), and the change in the work of separation by 0.07 eV on average (8% of the mean size, and at most 0.18 eV). Harder searches on other potentials found a form over 0.05 eV lower, in the bulk or at the interface, in none of 20 random cases, and on the faces in 4 of 20. None of those tests had a compound wire or SiO2. This sort missed its lab check, of the sign of a guest's effect on adhesion. With the guest in the lowest form that counted on either face, r²SCAN (in some cases r²SCAN+rVV10) had the right sign in 12 of 13 cases where it lowers a measured adhesion, and in 6 of 11 where it raises one (3 of 11 before we found values on oxides' faces unsound, and stopped counting them). With the guest kept on the wire's face those were 9 of 13 and 9 of 11. Most of the measurements are loose, and a bare face can be far more reactive than a real one."], "members": [{"member": "Al in place of Ni", "note": "In r²SCAN, on the faces, the cell without the guest is magnetic, which may be an artefact. The clean NiSi2 parts more easily within itself, so this isn't where the joint would break, and its own atoms may also gain by staying on the other face.", "r²SCAN": 0.33, "PBEsol": 0.64, "RPBE": 0.51}, {"member": "Si in place of Ni", "note": "In r²SCAN, on the faces, the cell without the guest is magnetic, which may be an artefact. The clean NiSi2 parts more easily within itself, so this isn't where the joint would break, and its own atoms may also gain by staying on the other face.", "r²SCAN": -0.44, "PBEsol": -0.06, "RPBE": -0.28}, {"member": "S in place of Ni", "note": "In r²SCAN, on the faces, the cell without the guest is magnetic, which may be an artefact. The clean NiSi2 parts more easily within itself, so this isn't where the joint would break, and its own atoms may also gain by staying on the other face.", "r²SCAN": -3.69, "PBEsol": -3.14, "RPBE": -3.29}, {"member": "Cl in place of Ni", "note": "In r²SCAN, on the faces, the cell without the guest is magnetic, which may be an artefact. The clean NiSi2 parts more easily within itself, so this isn't where the joint would break, and its own atoms may also gain by staying on the other face.", "r²SCAN": -4.45, "PBEsol": -3.88, "RPBE": -3.87}], "agreement": {"margin": 0.05, "all methods": {"on_each_member's_sign": {"agree": 4, "disagree": 0}, "on_each_pair's_order": {"agree": 6, "disagree": 0}}, "PBEsol against r²SCAN": {"on_each_member's_sign": {"agree": 4, "disagree": 0}, "on_each_pair's_order": {"agree": 6, "disagree": 0}, "mean_difference": 0.453, "mean_absolute_difference_as_percent_of_the_mean_size": 20.3, "mean_absolute_difference_in_changes_between_members_as_percent_of_their_mean_size": 5.4}, "RPBE against r²SCAN": {"on_each_member's_sign": {"agree": 4, "disagree": 0}, "on_each_pair's_order": {"agree": 6, "disagree": 0}, "mean_difference": 0.33, "mean_absolute_difference_as_percent_of_the_mean_size": 14.8, "mean_absolute_difference_in_changes_between_members_as_percent_of_their_mean_size": 8.4}}}]}